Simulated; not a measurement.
{"formula": "FeCo7Rh2", "space_group": "P-1", "property": "Bader charges", "method": {"name": "r²SCAN, with Bader's analysis of the density", "program": "our DFT code", "known_error": "In our tests on over 100 crystals, our DFT code's and VASP's mean charges of an element differed by 0.01 e in the median, and by about 0.3 e at most, in perchlorates, where our DFT code's match a calculation with all the electrons."}, "notes": ["Sites are numbered by element in the order of the structure's list, and are given only where an element's atoms differ by 0.05 e or more.", "A Bader charge is not an oxidation state: in a salt it's usually smaller, and in an alloy it also counts how the atoms share the space.", "Our own script averages the atoms' charges, and gives any maximum of the density on a bond between two like atoms of a non-metal or metalloid to those atoms.", "Electrons between the atoms, as in an electride, count as an atom's unless the density has a maximum there.", "The remaining notes are on the crystal's structure and ground state.", "r²SCAN puts the magnetic metals Cr, Fe and Co too low in energy beside many of their compounds, so one that has been made can seem unstable, most of all where that element is among its competing phases.", "r²SCAN can give a metal moments that are too large, or that the real one lacks, and can choose the wrong order."], "caution": "The crystal's structure or ground state is in some doubt; see the notes after the results.", "structure": {"cell": {"a": 4.409, "b": 4.42, "c": 6.766, "alpha": 102.51, "beta": 109, "gamma": 99.59}, "sites": [["Fe", "1a", 0, 0, 0], ["Co", "1g", 0, 0.5, 0.5], ["Co", "2i", 0.1999, 0.5943, 0.2011], ["Co", "2i", 0.3969, 0.6944, 0.8987], ["Co", "2i", 0.4039, 0.2082, 0.4015], ["Rh", "2i", 0.2085, 0.102, 0.7044]], "relaxed_in": "r²SCAN", "starting_structure": "a calculated one from the Alexandria database"}, "values": {"mean_charges_e": {"Fe": 0.39, "Co": 0.1, "Rh": -0.56}, "charges_of_unlike_sites_e": {"Co1": 0.15, "Co2": 0.07, "Co3": 0.09, "Co4": 0.12}, "mean_basin_volumes_Å3": {"Fe": 10.7, "Co": 11.0, "Rh": 15.1}}, "ground_state": {"method": "r²SCAN", "program": "our DFT code", "energy_above_hull_meV_per_atom": 60, "magnetic_order": "ferromagnetic"}, "notes_on_the_results": {"notes": ["The remaining notes are on the crystal's structure and ground state.", "The ground state leaves out spin–orbit coupling, which is strong on Rh, and can change or remove the moments, and with them the order and any gap."]}, "run_times": {"this_property": ["Our DFT code, r²SCAN single point with Bader charges (10 atoms, 847 k-points, spin-polarised): 2.8 min on 16 vCPUs (AMD EPYC)."]}}